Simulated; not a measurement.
{"material": "amorphous As₄₃Ge₂₇Te₃₀", "family": "infrared chalcogenide glasses", "design": {"base": "As", "second": "Te", "second_percent": 30, "third": "Ge", "third_percent": 27, "fourth": null, "fourth_percent": 0}, "nominal_atomic_percent": {"As": 43.0, "Ge": 27.0, "Te": 30.0}, "method": "One cell of this glass, which learned potentials quenched from the melt and DFT then relaxed. One cell's values scatter about the glass's. The melts were cooled under a load, which was chosen to bring six trial glasses near their measured densities. So fast a quench leaves more disorder than a real glass has, and the composition may really crystallise or unmix. VASP then calculated the cells in r²SCAN+rVV10 at one k-point, without spin. A cell counts as relaxed if no force is over 0.15 eV/Å. A learned potential proposes how the ions follow a strain or a field, and directions in which it slides are pinned. That can leave one cell's modulus a fifth too high. The moduli are Voigt's averages, an upper bound. Neighbours are counted within 0.4 Å of the sum of their covalent radii but not across four-membered rings, and their means are over the atoms. The mean bond length averages each kind of bond's median. The formation energy is from the elements' crystals and molecules, whose runs had their own cutoff and k-meshes, with no correction. The electrons' responses are plain r²SCAN's. The spectrum is of independent electrons on a finer mesh, with the empty bands raised by HSE06's shift. Tauc's line is fitted where α is 100,000 to 400,000 per cm. The index is at 1550 nm, from that spectrum alone. The index leaves out the defects' absorption, below the Tauc gap or under 0.25 eV in r²SCAN. A nearly gapless cell's index can be a fifth from the others'.", "check_against_measurements": {"summary": "Against measurements on chalcogenide films and glasses, this method's mean error, and its root-mean-square error in a change, were: density 3% low and 4% (32 cases, and 1 with no value); Young's modulus 14% low and 20% (32 cases); index 7% high and 11% (18 cases); dielectric constant κ 4% high and 24% (8 cases, and 2 with no value); Tauc gap 22% low and 29% (27 cases). Over amorphous materials of all sorts, they were 1% high and 2% for 50 bond lengths, and 1% high and 13% for 53 coordination numbers. Between like materials the Tauc gap did no better than predicting no change. There were too few cases to judge dielectric constant κ. No formation energy or thermal conductivity was compared.", "properties": {"density": {"bar": "met", "least_change_taken_as_resolved": "10%"}, "Young's modulus": {"bar": "missed, with an error in a change of 20%, against a bar of 13% and 44% for predicting no change", "least_change_taken_as_resolved": "22%"}, "refractive index": {"bar": "missed, with an error in a change of 11%, against a bar of 3.5% and 22% for predicting no change", "least_change_taken_as_resolved": "13%"}, "mean bond length": {"bar": "missed, with an error in a change of 2.7% among films, against a bar of 2% and 22% for predicting no change", "least_change_taken_as_resolved": "4%"}, "mean coordination number": {"bar": "missed, with an error in a change of 13% (15% among films), against a bar of 10% and 69% for predicting no change", "least_change_taken_as_resolved": "17%"}}, "failed": {"Tauc gap, between like materials": "an error in a change of 29%, against a bar of 9% and 24% for predicting no change"}}, "atoms_in_the_cell": {"As": 42, "Ge": 27, "Te": 30}, "density_g_per_cm3": 5.096, "youngs_modulus_gpa": 24.992, "mean_coordination": 2.99, "mean_bond_length_angstrom": 2.565, "formation_energy_ev_per_atom": 0.083, "static_dielectric_constant": 17.589, "refractive_index": 4.056, "tauc_gap_ev": 0.746, "bulk_modulus_gpa": 18.761, "shear_modulus_gpa": 9.778, "electronic_dielectric_constant": 13.629, "hse06_gap_between_levels_at_gamma_ev": 0.914, "failures": [], "structure_from_the_learned_potential": {"cubic_cell_side_angstrom": 14.281, "positions_angstrom": {"As": [[5.792, 3.081, 9.523], [12.669, 3.128, 0.347], [10.403, 9.498, 6.807], [1.419, 11.2, 1.69], [6.181, 3.793, 1.18], [0.008, 8.116, 6.472], [11.07, 8.946, 4.48], [11.567, 1.88, 12.785], [13.452, 1.001, 1.379], [7.917, 5.508, 9.522], [2.019, 2.055, 6.398], [9.453, 1.109, 13.94], [8.729, 7.367, 12.787], [3.664, 4.372, 9.11], [13.484, 9.682, 8.342], [10.648, 13.348, 0.474], [2.64, 13.974, 6.017], [8.369, 11.936, 4.377], [12.739, 14.071, 13.578], [3.996, 1.259, 13.149], [7.099, 3.654, 13.113], [2.234, 2.279, 8.88], [11.338, 0.357, 2.537], [4.998, 6.725, 11.259], [12.638, 10.317, 13.42], [9.627, 6.989, 10.508], [12.134, 10.864, 3.327], [12.203, 8.188, 12.245], [3.348, 9.671, 2.272], [8.193, 8.334, 6.896], [9.791, 2.207, 1.906], [10.02, 5.35, 13.581], [9.646, 11.854, 6.533], [3.411, 4.866, 11.573], [12.254, 6.35, 13.92], [4.63, 13.153, 1.441], [1.53, 7.761, 13.723], [10.88, 4.97, 11.274], [11.769, 7.251, 1.856], [9.23, 3.508, 10.158], [4.04, 11.765, 3.436], [1.413, 9.844, 5.352]], "Ge": [[10.727, 3.423, 8.148], [8.206, 4.462, 5.752], [7.969, 12.095, 8.356], [8.912, 9.658, 3.585], [1.545, 3.198, 3.746], [4.769, 5.178, 3.927], [3.641, 8.32, 12.603], [0.284, 11.403, 6.902], [11.597, 9.613, 1.265], [4.444, 1.243, 8.787], [6.964, 9.777, 11.514], [0.806, 10.131, 13.86], [1.115, 8.764, 9.68], [7.645, 7.805, 4.533], [13.88, 1.682, 6.297], [5.399, 12.168, 7.98], [2.998, 9.875, 10.818], [11.428, 13.84, 7.874], [0.461, 3.518, 13.37], [5.089, 3.079, 11.884], [6.996, 0.242, 11.67], [6.663, 6.073, 12.926], [10.258, 12.546, 11.314], [3.979, 2.694, 0.85], [0.093, 9.866, 3.285], [0.214, 7.512, 11.657], [8.974, 6.09, 7.403]], "Te": [[0.137, 4.935, 11.128], [7.086, 12.155, 12.836], [5.622, 6.375, 0.993], [8.836, 0.011, 9.612], [13.2, 13.41, 5.68], [5.981, 11.059, 5.122], [7.746, 1.259, 3.269], [2.28, 5.506, 4.827], [8.756, 5.648, 3.53], [5.189, 9.757, 9.377], [5.076, 7.752, 4.552], [9.143, 10.333, 9.988], [9.548, 2.242, 6.101], [4.829, 13.503, 10.361], [4.983, 9.626, 0.184], [2.014, 12.77, 8.297], [5.716, 4.152, 6.222], [9.013, 9.725, 1.024], [13.159, 3.21, 4.335], [3.53, 0.92, 2.713], [7.25, 13.45, 1.421], [1.975, 11.83, 12.186], [12.845, 2.008, 8.748], [14.221, 7.279, 2.786], [11.554, 5.817, 7.568], [12.562, 12.516, 9.905], [5.143, 0.45, 6.389], [1.997, 4.455, 1.014], [1.908, 7.017, 7.937], [1.471, 1.302, 12.392]]}}, "structure_relaxed_by_dft": {"cubic_cell_side_angstrom": 14.279, "positions_angstrom": {"As": [[5.843, 3.133, 9.523], [12.715, 3.131, 0.505], [10.39, 9.439, 6.839], [1.4, 11.23, 1.671], [6.256, 3.814, 1.181], [14.279, 8.108, 6.416], [11.087, 8.858, 4.518], [11.558, 1.982, 12.885], [13.482, 0.943, 1.414], [7.919, 5.525, 9.565], [2.053, 2.045, 6.454], [9.424, 1.134, 13.967], [8.79, 7.36, 12.778], [3.665, 4.365, 9.101], [13.47, 9.692, 8.319], [10.607, 13.348, 0.484], [2.739, 13.993, 6.024], [8.606, 12.04, 4.289], [12.695, 14.124, 13.544], [4.045, 1.277, 13.125], [7.155, 3.662, 13.122], [2.247, 2.235, 8.935], [11.307, 0.352, 2.549], [4.993, 6.708, 11.233], [12.626, 10.277, 13.457], [9.693, 6.996, 10.48], [12.107, 10.827, 3.368], [12.195, 8.2, 12.229], [3.33, 9.599, 2.186], [8.154, 8.332, 6.935], [9.751, 2.212, 1.94], [10.077, 5.326, 13.543], [9.694, 11.798, 6.502], [3.405, 4.853, 11.582], [12.281, 6.357, 13.914], [4.549, 13.178, 1.356], [1.508, 7.703, 13.693], [10.911, 4.951, 11.222], [11.764, 7.183, 1.872], [9.198, 3.494, 10.17], [3.98, 11.722, 3.333], [1.441, 9.813, 5.343]], "Ge": [[10.653, 3.389, 8.134], [8.109, 4.449, 5.752], [7.986, 12.057, 8.317], [8.947, 9.675, 3.618], [1.609, 3.216, 3.737], [4.762, 5.39, 3.885], [3.621, 8.28, 12.595], [0.323, 11.394, 6.879], [11.563, 9.549, 1.284], [4.502, 1.264, 8.816], [7.022, 9.702, 11.597], [0.791, 10.069, 13.881], [1.134, 8.738, 9.589], [7.564, 7.894, 4.572], [13.912, 1.598, 6.29], [5.411, 12.102, 7.98], [2.971, 9.824, 10.806], [11.424, 13.822, 7.886], [0.48, 3.581, 13.436], [5.128, 3.128, 11.877], [6.983, 0.21, 11.661], [6.68, 6.088, 12.922], [10.246, 12.523, 11.323], [4.044, 2.699, 0.866], [0.091, 9.875, 3.271], [0.219, 7.531, 11.599], [8.919, 6.066, 7.402]], "Te": [[0.122, 4.943, 11.145], [7.218, 12.123, 12.86], [5.57, 6.365, 0.994], [8.832, 14.262, 9.583], [13.171, 13.343, 5.622], [6.07, 11.411, 4.959], [7.646, 1.271, 3.278], [2.254, 5.561, 4.784], [8.58, 5.701, 3.536], [5.232, 9.733, 9.441], [4.99, 7.971, 4.603], [9.14, 10.308, 9.975], [9.444, 2.184, 6.119], [4.829, 13.452, 10.331], [4.942, 9.717, 0.101], [2.014, 12.772, 8.289], [5.586, 4.313, 6.205], [8.951, 9.566, 1.053], [13.197, 3.156, 4.321], [3.55, 0.93, 2.768], [7.193, 13.434, 1.455], [1.838, 11.764, 12.137], [12.815, 2.006, 8.698], [14.21, 7.284, 2.779], [11.503, 5.796, 7.554], [12.558, 12.5, 9.888], [5.234, 0.453, 6.44], [2.063, 4.472, 1.099], [1.918, 6.962, 7.847], [1.498, 1.306, 12.54]]}}, "run_times": ["melt and quench on a learned NEP in LAMMPS, and an anneal on PET-MAD-S 1.6, 6 runs (97 to 101 atoms): 859 to 997 s each on 4 vCPUs (AMD EPYC).", "r²SCAN+rVV10 relaxation in VASP, 6 runs (97 to 101 atoms): 573 to 1,007 s each on 16 vCPUs (AMD EPYC, Intel Xeon).", "r²SCAN response to a field in VASP, with no result: 111 s on 16 vCPUs (AMD EPYC).", "r²SCAN+rVV10 elastic constants in VASP, 6 runs (97 to 101 atoms): 709 to 1,263 s each on 16 vCPUs (AMD EPYC, Intel Xeon).", "HSE06 levels in VASP, 4 runs (97 to 101 atoms): 154 to 216 s each on 16 vCPUs (AMD EPYC, Intel Xeon).", "r²SCAN optical spectrum in VASP, 4 runs (97 to 101 atoms): 384 to 820 s each on 16 vCPUs (AMD EPYC, Intel Xeon).", "r²SCAN response to a field in VASP, 3 runs (99 to 101 atoms): 1,943 to 4,245 s each on 16 vCPUs (AMD EPYC, Intel Xeon).", "r²SCAN+rVV10 force constants in VASP, 3 runs (99 to 101 atoms): 456 to 649 s each on 16 vCPUs (AMD EPYC, Intel Xeon)."]}